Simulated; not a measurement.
{"material": "amorphous Hf₆₄Ta₃₆ oxide", "family": "amorphous high-κ oxides", "design": {"base": "Hf", "second": "Ta", "second_percent": 36, "third": null, "third_percent": 0, "fourth": null, "fourth_percent": 0, "nitrogen": 0}, "nominal_atomic_percent": {"Hf": 20.13, "O": 68.55, "Ta": 11.32}, "method": "One cell of this glass, which learned potentials quenched from the melt and DFT then relaxed. One cell's values scatter about the glass's. Springs kept the hot anions from pairing. So fast a quench leaves more disorder than a real glass has, and the composition may really crystallise or unmix. VASP then calculated the cells in r²SCAN+rVV10 at one k-point, without spin. A cell counts as relaxed if no force is over 0.15 eV/Å. A learned potential proposes how the ions follow a strain or a field, and directions in which it slides are pinned. That can leave one cell's modulus a fifth too high. The moduli are Voigt's averages, an upper bound. Neighbours are counted within 1.32 times the cation's usual distance to its three nearest anions, and their means are over the cations. The mean bond length averages each kind of bond's median. The formation energy is from the elements' crystals and molecules, whose runs had their own cutoff and k-meshes, with no correction. The electrons' responses are plain r²SCAN's. The spectrum is of independent electrons on a finer mesh, with the empty bands raised by HSE06's shift. Tauc's line is fitted where α is 30,000 to 200,000 per cm, and no gap is given where it ends well below the cells' lowest transitions. The index is at 633 nm, from ε∞ in a finite field, with that spectrum's dispersion.", "check_against_measurements": {"summary": "Against measurements on dense films and bulk glasses of oxides and oxynitrides, this method's mean error, and its root-mean-square error in a change, were: density 1% low and 5% (45 cases); Young's modulus 18% low and 21% (29 cases); index 1% high and 3% (34 cases); dielectric constant κ 3% low and 37% (76 cases); Tauc gap 13% low and 23% (31 cases, and 1 with no value). Over amorphous materials of all sorts, they were 1% high and 2% for 50 bond lengths, and 1% high and 13% for 53 coordination numbers. No formation energy or thermal conductivity was compared.", "properties": {"density": {"bar": "met", "least_change_taken_as_resolved": "12%"}, "Young's modulus": {"bar": "missed, with an error in a change of 21% (23% among films), against a bar of 11% and 64% for predicting no change", "least_change_taken_as_resolved": "26%"}, "refractive index": {"bar": "missed, with an error in a change of 4.1% among films, against a bar of 3.5% and 19% for predicting no change", "least_change_taken_as_resolved": "7%"}, "dielectric constant κ": {"bar": "missed, with an error in a change of 37% (45% among films), against a bar of 15% and 90% for predicting no change", "least_change_taken_as_resolved": "57%"}, "Tauc gap": {"bar": "missed, with an error in a change of 23%, against a bar of 9% and 39% for predicting no change", "least_change_taken_as_resolved": "26%"}, "mean bond length": {"bar": "missed, with an error in a change of 2.7% among films, against a bar of 2% and 22% for predicting no change", "least_change_taken_as_resolved": "4%"}, "mean coordination number": {"bar": "missed, with an error in a change of 13% (15% among films), against a bar of 10% and 69% for predicting no change", "least_change_taken_as_resolved": "17%"}}}, "atoms_in_the_cell": {"Hf": 21, "O": 67, "Ta": 10}, "density_g_per_cm3": 9.111, "youngs_modulus_gpa": 125.119, "mean_coordination": 6.258, "mean_bond_length_angstrom": 2.065, "formation_energy_ev_per_atom": -3.481, "static_dielectric_constant": 18.791, "refractive_index": 2.128, "tauc_gap_ev": 4.8, "bulk_modulus_gpa": 124.929, "shear_modulus_gpa": 46.929, "electronic_dielectric_constant": 4.374, "hse06_gap_between_levels_at_gamma_ev": 4.868, "failures": [], "structure_from_the_learned_potential": {"cubic_cell_side_angstrom": 10.705, "positions_angstrom": {"Hf": [[9.485, 8.319, 8.544], [1.882, 3.304, 0.901], [8.051, 1.039, 9.941], [3.642, 1.446, 5.456], [10.074, 3.242, 3.391], [2.595, 9.501, 7.689], [8.133, 6.676, 0.507], [1.804, 9.676, 3.266], [3.969, 7.664, 4.901], [5.049, 3.467, 8.677], [3.128, 0.417, 10.574], [8.594, 9.569, 2.08], [7.08, 0.499, 4.797], [5.258, 1.225, 2.085], [5.56, 8.557, 2.417], [7.928, 7.851, 4.788], [0.316, 0.912, 8.696], [9.738, 4.363, 9.415], [5.616, 8.706, 9.976], [7.495, 4.15, 5.943], [0.008, 4.588, 6.248]], "O": [[6.44, 5.715, 1.343], [10.617, 9.047, 2.302], [4.16, 9.855, 9.06], [0.959, 6.366, 6.42], [9.628, 2.275, 9.419], [6.987, 8.54, 0.7], [2.097, 0.699, 4.334], [4.657, 6.579, 2.888], [3.763, 9.136, 3.35], [0.307, 9.83, 4.837], [8.368, 3.441, 2.376], [4.255, 1.641, 9.31], [1.638, 1.873, 10.104], [4.823, 10.269, 0.908], [5.132, 4.176, 10.593], [9.109, 4.207, 7.383], [5.116, 0.989, 4.18], [5.537, 3.285, 2.56], [3.448, 1.77, 1.364], [6.592, 10.446, 9.373], [0.421, 4.374, 0.114], [5.557, 6.662, 9.544], [5.959, 4.689, 4.734], [1.979, 9.967, 1.258], [8.066, 4.455, 10.588], [0.699, 4.939, 3.431], [1.741, 0.802, 7.102], [2.473, 8.666, 5.864], [7.25, 8.176, 8.428], [9.456, 10.326, 9.104], [6.362, 4.698, 7.687], [6.644, 1.935, 0.662], [6.698, 10.673, 6.632], [5.915, 8.338, 4.514], [6.669, 10.445, 2.702], [4.13, 10.523, 6.686], [2.882, 5.649, 10.384], [3.549, 4.729, 8.008], [4.426, 7.78, 0.746], [8.956, 6.405, 9.337], [7.668, 7.736, 2.768], [9.205, 4.525, 4.863], [1.411, 7.204, 1.295], [1.586, 7.692, 3.922], [0.546, 9.028, 7.445], [9.748, 1.383, 4.081], [4.819, 2.268, 6.916], [1.534, 10.048, 9.558], [3.338, 4.64, 1.954], [0.692, 2.944, 5.358], [3.404, 5.784, 5.008], [0.562, 7.538, 9.508], [4.94, 7.408, 6.745], [9.276, 8.116, 6.514], [0.762, 4.641, 8.218], [0.762, 2.524, 2.207], [9.89, 7.2, 4.324], [9.42, 8.458, 0.269], [7.451, 6.374, 6.15], [6.718, 2.112, 8.603], [2.877, 7.572, 8.289], [8.787, 0.434, 0.969], [8.437, 9.747, 4.3], [9.534, 6.132, 1.739], [7.491, 2.327, 5.244], [9.927, 1.08, 6.932], [3.435, 3.18, 4.512]], "Ta": [[4.451, 5.834, 0.85], [5.475, 0.595, 7.975], [0.439, 8.077, 5.734], [2.252, 5.883, 8.643], [0.29, 1.005, 5.45], [0.694, 8.648, 0.353], [6.3, 6.669, 7.685], [6.913, 3.744, 1.276], [0.302, 6.605, 2.818], [4.331, 4.648, 3.845]]}}, "structure_relaxed_by_dft": {"cubic_cell_side_angstrom": 10.651, "positions_angstrom": {"Hf": [[9.423, 8.3, 8.498], [1.871, 3.281, 0.895], [8.012, 1.067, 9.9], [3.581, 1.437, 5.449], [9.986, 3.201, 3.368], [2.591, 9.447, 7.648], [8.073, 6.64, 0.504], [1.809, 9.615, 3.248], [3.968, 7.622, 4.886], [4.999, 3.456, 8.632], [3.117, 0.421, 10.519], [8.56, 9.518, 2.06], [7.054, 0.472, 4.758], [5.217, 1.225, 2.097], [5.539, 8.519, 2.405], [7.909, 7.77, 4.747], [0.314, 0.916, 8.641], [9.688, 4.355, 9.346], [5.592, 8.69, 9.932], [7.448, 4.116, 5.935], [0.013, 4.57, 6.183]], "O": [[6.381, 5.71, 1.357], [10.581, 8.936, 2.283], [4.148, 9.819, 9.006], [0.982, 6.344, 6.498], [9.589, 2.283, 9.377], [6.97, 8.536, 0.702], [2.065, 0.694, 4.285], [4.604, 6.557, 2.894], [3.763, 9.112, 3.342], [0.294, 9.753, 4.789], [8.299, 3.44, 2.356], [4.249, 1.64, 9.285], [1.634, 1.866, 10.034], [4.81, 10.225, 0.891], [5.088, 4.155, 10.554], [9.063, 4.198, 7.33], [5.08, 0.975, 4.184], [5.478, 3.271, 2.567], [3.411, 1.768, 1.376], [6.566, 10.418, 9.343], [0.457, 4.406, 0.082], [5.56, 6.628, 9.539], [5.928, 4.694, 4.718], [1.977, 9.908, 1.248], [8.022, 4.465, 10.542], [0.708, 4.876, 3.441], [1.741, 0.812, 7.035], [2.461, 8.63, 5.825], [7.229, 8.172, 8.418], [9.403, 10.292, 9.075], [6.33, 4.676, 7.678], [6.595, 1.923, 0.656], [6.694, 10.595, 6.603], [5.913, 8.299, 4.488], [6.643, 10.392, 2.688], [4.12, 10.46, 6.641], [2.864, 5.653, 10.305], [3.502, 4.701, 7.968], [4.397, 7.77, 0.748], [8.89, 6.381, 9.257], [7.656, 7.66, 2.722], [9.134, 4.495, 4.824], [1.474, 7.157, 1.297], [1.605, 7.63, 3.911], [0.537, 9.012, 7.412], [9.635, 1.339, 4.049], [4.784, 2.263, 6.887], [1.532, 9.983, 9.506], [3.286, 4.627, 1.957], [0.66, 2.906, 5.301], [3.37, 5.757, 5.031], [0.584, 7.44, 9.446], [4.94, 7.394, 6.726], [9.224, 8.094, 6.465], [0.765, 4.51, 8.133], [0.703, 2.487, 2.152], [9.874, 7.108, 4.322], [9.391, 8.41, 0.232], [7.442, 6.337, 6.149], [6.7, 2.125, 8.541], [2.893, 7.536, 8.243], [8.768, 0.452, 0.98], [8.408, 9.656, 4.262], [9.513, 6.096, 1.706], [7.424, 2.307, 5.219], [9.849, 1.068, 6.901], [3.382, 3.165, 4.507]], "Ta": [[4.391, 5.827, 0.836], [5.463, 0.592, 7.923], [0.449, 8.028, 5.708], [2.179, 5.866, 8.56], [0.261, 0.974, 5.407], [0.715, 8.578, 0.345], [6.295, 6.639, 7.676], [6.837, 3.745, 1.26], [0.331, 6.542, 2.791], [4.288, 4.627, 3.839]]}}, "run_times": ["melt and quench on the learned potential PET-MAD-S 1.6 (with VASP's single points, to correct its pressure), 4 runs (98 to 102 atoms): 5,682 to 9,599 s each on 4 vCPUs (AMD EPYC).", "r²SCAN+rVV10 relaxation in VASP, 6 runs (98 to 102 atoms): 451 to 688 s each on 16 vCPUs (AMD EPYC, Intel Xeon).", "r²SCAN response to a field in VASP, 4 runs (98 to 102 atoms): 1,473 to 4,706 s each on 16 vCPUs (AMD EPYC, Intel Xeon).", "r²SCAN+rVV10 force constants in VASP, 4 runs (98 to 102 atoms): 491 to 785 s each on 16 vCPUs (AMD EPYC, Intel Xeon).", "r²SCAN+rVV10 elastic constants in VASP, 6 runs (98 to 102 atoms): 1,075 to 1,514 s each on 16 vCPUs (AMD EPYC).", "HSE06 levels in VASP, 4 runs (98 to 102 atoms): 180 to 518 s each on 16 vCPUs (AMD EPYC, Intel Xeon).", "r²SCAN optical spectrum in VASP, 4 runs (98 to 102 atoms): 670 to 1,130 s each on 16 vCPUs (AMD EPYC, Intel Xeon).", "melt and quench on the learned potential PET-MAD-S 1.6, 2 runs (102 atoms): 5,418 to 5,732 s each on 4 vCPUs (Intel Xeon)."]}